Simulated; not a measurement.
{"formula": "Mg6Ge2Si", "space_group": "Immm", "property": "elastic stiffness", "method": {"name": "r²SCAN, from the stresses under strains of about 1% with the atoms relaxed, at 0 K", "program": "dft", "known_error": "In our tests of r²SCAN on semiconductors and insulators without moments, the bulk modulus was typically 6% from the measured one (167 crystals), and the shear modulus 4%, mostly too high (57)."}, "notes": ["The constants are the independent ones, in Voigt's notation, with x along a and y in the plane of a and b.", "The first three moduli are a polycrystal's, as Hill's means of Reuss's and Voigt's bounds, and they give the sound speeds and the Debye temperature. The hydrostatic bulk modulus is a single crystal's, in the limit of zero pressure. The minimum conductivity is Cahill's estimate of what vibrations alone would carry in the same solid fully disordered, at high temperature, and isn't the crystal's.", "An elastically stable crystal can still have unstable vibrations."], "caution": "The crystal's structure or ground state is in some doubt; see the notes after the results.", "structure": {"cell": {"a": 4.495, "b": 6.357, "c": 13.485}, "sites": [["Mg", "4g", 0, 0.2509, 0], ["Mg", "8l", 0, 0.2495, 0.3338], ["Ge", "4i", 0, 0, 0.1667], ["Si", "2c", 0.5, 0.5, 0]], "relaxed_in": "r²SCAN", "starting_structure": "a calculated one from the Materials Project"}, "values": {"bulk_modulus_GPa": 56.6, "shear_modulus_GPa": 50.1, "young_modulus_GPa": 116, "poisson_ratio": 0.16, "elastically_stable": true, "elastic_constants_GPa": {"C11": 123, "C12": 22.1, "C13": 24.8, "C22": 126, "C23": 22.1, "C33": 123, "C44": 49.1, "C55": 51.8, "C66": 49.1}, "density_g_per_cm3": 2.75, "hydrostatic_bulk_modulus_GPa": 56.6, "bulk_modulus_bounds_GPa": [56.6, 56.6], "shear_modulus_bounds_GPa": [50.1, 50.2], "universal_anisotropy_index": 0.0, "bulk_over_shear_modulus": 1.13, "young_moduli_along_x_y_z_GPa": [115, 119, 115], "linear_compressibilities_along_x_y_z_per_TPa": [5.88, 5.89, 5.89], "longitudinal_sound_speed_km_per_s": 6.7, "transverse_sound_speed_km_per_s": 4.27, "mean_sound_speed_km_per_s": 4.69, "debye_temperature_K": 503, "minimum_lattice_thermal_conductivity_W_per_m_K": 1.1}, "ground_state": {"method": "r²SCAN", "program": "dft", "energy_above_hull_meV_per_atom": 0, "magnetic_order": "none"}, "notes_on_the_results": {"notes": ["The remaining notes are on the crystal's structure and ground state.", "In r²SCAN, a gap as narrow as this crystal's is often half the real one, or less."]}, "run_times": {"this_property": ["r²SCAN relaxation in a fixed cell for the elastic constants, 4 runs (9 atoms, 15×15×15 k-mesh): from 49 s (1 step) to 84 s (3 steps) on 16 vCPUs (AMD EPYC), summing to 4.4 min.", "r²SCAN relaxation in a fixed cell for the elastic constants, 2 runs (9 atoms, 15×15×15 k-mesh, 3 steps): 41 to 43 s each on one H100 GPU.", "Together these used 70 vCPU-minutes and 84 s of an H100."]}}